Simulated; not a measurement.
{"formula": "ScRh2In", "space_group": "Fm-3m", "property": "orbital make-up of the electronic states", "method": {"name": "r²SCAN, with Löwdin's projections of the states", "program": "our DFT code", "known_error": "In our tests on 61 crystals, our DFT code and VASP agreed within 0.05 eV on a centre and 1 point on a share nine times in ten, but another choice of orbitals often changes a share by 10 to 60% of itself, and typically moves a centre by 0.1 eV, or by 0.3 for an early metal's d and 0.7 for a metal's p."}, "notes": ["Our DFT code projects the states on free atoms' orbitals, made orthogonal by Löwdin's method, and our own script averages over energy, so counts and shares are approximate.", "A shell's centre is the mean energy of the middle 80% of its filled states, over all its element's atoms, and its marks are the means around their 10% and 90% points. Its count includes its share of the bonds, so a formally empty shell has one too.", "Energies are from the Fermi level, and states are counted down to −12 eV, or −17 for Sc 3d, In 5s and In 5p. A shell may have gaps between its marks, so its centre is a mean and needn't be a level. Weight in a distant band can pull a mark far out, and the centre too.", "Densities of states are of both spins, and are converged to about 5%, except beside narrow peaks and in dips. Those at the Fermi level are averaged over about 0.1 eV, so beside a steep edge they take in its tail.", "The rest of the states lies in shells that aren't named, such as most elements' outer s, or in no orbital, as between the atoms. Most metals' empty p shells aren't projected on, so their neighbours' counts and shares take in part of that weight.", "The d shell of Sc is wide enough to take in part of the neighbours' states, so its weight in the filled states and at the Fermi level can be too high.", "These states are calculated without spin–orbit coupling, which would split In 5p."], "values": {"filled_shells": {"Sc 3d": {"electrons_per_atom": 1.7, "centre_eV": -2.78, "lower_mark_eV": -5.4, "upper_mark_eV": -0.8}, "Rh 4d": {"electrons_per_atom": 8.4, "centre_eV": -2.75, "lower_mark_eV": -4.2, "upper_mark_eV": -1.6}, "In 5s": {"electrons_per_atom": 1.1, "centre_eV": -6.7, "lower_mark_eV": -8.0, "upper_mark_eV": -2.0}, "In 5p": {"electrons_per_atom": 2.2, "centre_eV": -3.52, "lower_mark_eV": -5.2, "upper_mark_eV": -1.0}}, "states_at_the_fermi_level_per_eV_per_atom": 0.16, "mean_states_per_eV_per_atom_in_ranges_from_the_fermi_level": {"−1.5 to 0 eV": 0.39, "−0.3 to 0 eV": 0.12, "0 to 0.3 eV": 0.4, "0 to 1.5 eV": 0.57}, "shares_at_the_fermi_level_percent": {"Rh 4d": 37, "Sc 3d": 28, "In 5p": 27, "In 5s": 1, "the rest": 7}, "states_at_the_fermi_level_per_eV_per_atom_of_its_element": {"Sc 3d": 0.18, "Rh 4d": 0.12, "In 5s": 0.004, "In 5p": 0.18}}, "structure": {"cell": {"a": 6.392}, "sites": [["Sc", "4a", 0, 0, 0], ["Rh", "8c", 0.25, 0.25, 0.25], ["In", "4b", 0.5, 0.5, 0.5]], "relaxed_in": "r²SCAN", "starting_structure": "a calculated one from the Open Quantum Materials Database"}, "ground_state": {"method": "r²SCAN", "program": "our DFT code", "energy_above_hull_meV_per_atom": 0, "magnetic_order": "none"}, "notes_on_the_results": {"notes": ["Within 1.5 eV of the Fermi level the density of states, per eV and atom and averaged over about 0.1 eV, is highest (1.07) at the lower end of that range. Within 1.5 eV of the Fermi level it is lowest (0.11) at −0.30 eV."]}, "run_times": {"this_property": ["Our DFT code, r²SCAN single point with density of states (4 atoms, 10×10×10 k-mesh, 18×18×18 k-mesh for the density of states): 12 s on 4 vCPUs (AMD EPYC)."]}}